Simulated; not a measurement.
{"formula": "Ba2MnTaO6", "space_group": "I4/mmm", "property": "effective masses", "method": {"name": "r²SCAN+U without spin–orbit coupling or phonons, as the bare bands' conductivity masses, averaged over each edge's carriers at 300 K", "program": "The DFT code and BoltzTraP2 26.3.1", "known_error": "We have no test on magnets, whose masses depend strongly on the functional and the U."}, "notes": ["A carrier's mass is the harmonic mean over directions.", "The distance to the next band is the least at one k-point, among the states within 0.1 eV of the edge.", "The moments are held in their order, which a real crystal may have lost at 300 K. Another order, even of nearly the same energy, can halve or double a heavy mass.", "Values are capped at 50 mₑ. A heavier mass is only rough, and the interpolation's noise can make it far too light.", "These masses can depend strongly on the U, and with the same U two codes differed by a quarter in one of our tests. Real carriers in such a crystal may hop as small polarons, which are left out.", "The remaining notes are on the crystal's structure and ground state.", "In our tests on oxides, the gap in r²SCAN with a U missed measured ones by 0.5 eV on average, and was about as often too wide as too narrow.", "r²SCAN+U can choose the wrong magnetic order, or give one to a crystal that really has none.", "With a U, an order of the d orbitals can distort a crystal far more than it really does."], "caution": "Some of these results are doubtful; see the notes after them.", "values": {"electron_mass_mₑ": 0.54, "electron_masses_by_direction_mₑ": {"in the ab plane": 0.36, "along c": "over 50"}, "electron_density_of_states_mass_mₑ": 2.2, "effective_density_of_conduction_states_at_300_K_per_cm3": 8.2e+19, "distance_to_the_next_conduction_band_of_its_spin_eV": 1.56, "hole_mass_mₑ": 0.77, "hole_masses_by_direction_mₑ": {"in the ab plane": 2.2, "along c": 0.33}, "hole_density_of_states_mass_mₑ": 1.9, "effective_density_of_valence_states_at_300_K_per_cm3": 6.4e+19, "distance_to_the_next_valence_band_of_its_spin_eV": 0.98}, "structure": {"cell": {"a": 5.591, "c": 8.615}, "sites": [["Ba", "4d", 0, 0.5, 0.25], ["Mn", "2a", 0, 0, 0], ["Ta", "2b", 0, 0, 0.5], ["O", "4e", 0, 0, 0.2711], ["O", "8h", 0.2462, 0.2462, 0]], "relaxed_in": "r²SCAN+U (U = 1.7 eV on Mn)", "starting_structure": "a calculated one from the Materials Project"}, "ground_state": {"method": "r²SCAN+U", "program": "dft", "energy_above_hull_meV_per_atom": 2, "magnetic_order": "antiferromagnetic"}, "notes_on_the_results": {"notes": ["Electrons: 0.36 mₑ in the ab plane and 3300 along c, with a harmonic mean of 0.54. Their density-of-states mass, with all bands and valleys, is 2.21 mₑ. At the edge's own wavevector, the next band of its spin lies 1.63 eV higher. Among the states within 0.1 eV of the edge, that vertical distance falls to about 1.56 eV.", "The gap of these bands, 1.04 eV, is well under HSE06's, 2.55, but HSE06 can overstate the gaps of such compounds, so either may be the nearer.", "The magnetic cell is twice as large as the crystal's primitive cell. That folds the bands, so the next band can be the same one, brought from another wavevector.", "The remaining notes are on the crystal's structure and ground state.", "The crystal's relaxation began in space group Fm-3m with 10 atoms in the primitive cell, and didn't keep that symmetry.", "In rougher runs, whose k-points may differ, another magnetic order lies only 1.8 meV per Mn above the one that is given, and has a gap in r²SCAN+U that is about 0.9 eV wider."]}, "run_times": {"this_property": ["r²SCAN+U single point with band energies, 5 runs (20 atoms, 192 k-points, spin-polarised): from 81 s to 2.8 min (both of those: bands at 320 k-points) on 16 vCPUs (Intel Xeon), summing to 11 min.", "BoltzTraP2, band interpolation and Boltzmann transport (20 atoms, 4 bands, 622 irreducible k-points): 7 s on 4 vCPUs (Intel Xeon).", "Together these used 2.8 vCPU-hours."]}}